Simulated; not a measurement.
{"formula": "WRu3", "space_group": "Pmm2", "property": "electric field gradients and quadrupole couplings", "method": {"name": "r²SCAN", "program": "dft", "known_error": "In our tests on 74 crystals, 83 quadrupole couplings of various elements lay typically 10% from the measured ones, and within 25% four times in five, though small ones can be far off."}, "notes": ["The gradients are for atoms at rest. Vzz is the tensor's principal value of largest size. A coupling is the size of eQVzz/h, for the isotope's tabulated quadrupole moment Q (Stone, IAEA, INDC(NDS)-0833, 2021). A site's number counts its element's sites in the structure's order.", "Spin–orbit coupling is left out, which can move the gradients at and beside W. In our tests it moved some heavy elements' by next to nothing, and Bi's in Bi₂Se₃ by over half.", "We haven't compared a gradient at W with measurement, so the known error doesn't cover it."], "caution": "Some of these results are doubtful; see the notes after them.", "values": {"sites": {"W": {"Vzz_1e21_V_per_m2": 8.58, "asymmetry": 0.12}, "Ru1": {"Vzz_1e21_V_per_m2": 4.05, "asymmetry": 0.9, "Vzz_axis": "along a (towards a neighbouring Ru)", "isotope": "101Ru", "quadrupole_coupling_size_MHz": 45.1, "highest_NQR_line_MHz": 12.1}, "Ru2": {"Vzz_1e21_V_per_m2": -1.29, "asymmetry": 0.64, "Vzz_axis": "along c", "isotope": "101Ru", "quadrupole_coupling_size_MHz": 14.4, "highest_NQR_line_MHz": 4.04}, "Ru3": {"Vzz_1e21_V_per_m2": -5.33, "asymmetry": 0.57, "Vzz_axis": "along b", "isotope": "101Ru", "quadrupole_coupling_size_MHz": 59.3, "highest_NQR_line_MHz": 16.8}}}, "structure": {"cell": {"a": 2.76, "b": 4.34, "c": 4.704}, "sites": [["W", "1a", 0, 0, 0], ["Ru", "1b", 0, 0.5, 0.3389], ["Ru", "1c", 0.5, 0, 0.4891], ["Ru", "1d", 0.5, 0.5, 0.8341]], "relaxed_in": "r²SCAN", "starting_structure": "a calculated one from the Alexandria database"}, "ground_state": {"method": "r²SCAN", "program": "dft", "energy_above_hull_meV_per_atom": 40, "magnetic_order": "none"}, "notes_on_the_results": {"notes": ["By Löwdin's projections, Ru1's d orbitals hold 7.20 electrons, and dxy + dx²−y² − (dxz + dyz)/2 − dz² is +0.09, with z along the axis of Vzz; Ru2's d orbitals hold 7.24 electrons, and dxy + dx²−y² − (dxz + dyz)/2 − dz² is −0.09, with z along the axis of Vzz; Ru3's d orbitals hold 7.25 electrons, and dxy + dx²−y² − (dxz + dyz)/2 − dz² is −0.10, with z along the axis of Vzz. These counts move charge from anions to cations, so they compare only between sites with like neighbours, and to about 0.03 electron. A positive imbalance makes Vzz more positive, but uneven p orbitals, which aren't counted, often outweigh it.", "At W, a coarser mesh of k-points may change the gradient by up to a quarter, or by 0.04 × 10²¹ V/m² where it is small.", "Where the asymmetry is near 1, Vzz's sign and axis say little.", "The remaining notes are on the crystal's structure and ground state.", "The crystal lies 40 meV per atom above another structure of this formula, one from the Materials Project in space group P6_3/mmc."]}, "run_times": {"this_property": ["r²SCAN single point with electric field gradients, 2 runs (4 atoms): 19 s (6,916 k-points) and 45 s (17,748 k-points) on 16 vCPUs (AMD EPYC).", "r²SCAN single point (4 atoms, 3,740 k-points): 50 s on 4 vCPUs (AMD EPYC).", "Together these used 20 vCPU-minutes."]}}